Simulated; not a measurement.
{"film": "amorphous InGaZnO₄ of low density (4.75 g/cm³)", "defect": "an oxygen vacancy", "method": "Plane-wave PAW DFT in VASP 6.6.1, with the potentials In_d, Ga_d_GW, Zn, O and H, at 450 eV, in a periodic amorphous cell of about 72 metal atoms, made self-consistent at the one k-point (¼, ¼, ¼). Each run begins with a rough one in PBEsol, which in a charged cell gives a BRMIX warning, as it starts from neutral atoms. Every run is a single point at a structure that r²SCAN relaxed in our DFT code, in a cell that a learned potential had quenched. A defect's structure is a minimum from a search about one site. It needn't be the lowest there, nor its charge the stable one. The cell has one defect for about 100 O, and a uniform background cancels any charge. Its O are matched to the perfect film's by the least movement, which also names any vacant site, and a distance from the defect is from the nearest of that site and its H. r²SCAN and LAK are meta-GGAs, and HSE06 is a screened hybrid. A quadrupole coupling, as NMR sees it, is C_Q = eQV_zz/h, where V_zz is the largest principal value in size of the electric field gradient at the nucleus, with the atoms at rest and no spin. η is that tensor's asymmetry, from 0 to 1, and near 1 the sign of C_Q means little. Q is 2.85783 for ²H, −25.58 for ¹⁷O, 772 for ¹¹⁵In, 107 for ⁷¹Ga and 122 for ⁶⁷Zn, in mb (Pyykkö, Mol. Phys. 116, 1328, 2018), the last good to 8%. The cores are frozen, so their polarisation is left out. The atoms described are any H, any hydroxyl's O, the nearest metal to any H on metal and, where electrons are trapped, the nearby metal or pair of metals whose spheres gain most s electrons in r²SCAN. Beside an H, those must also match the metals that hold the electrons in our DFT code. If that leaves no O or no metal, the most changed one is added, which is that within 4 Å whose 1s level the defect moves most, up or down. In, Ga and Zn count as bonded to O within 2.65, 2.35 and 2.5 Å, and to H within 2.45, 2.2 and 2.25, and H to O within 1.3.", "film's_making": "The film is modelled by 8 cubic, periodic and stoichiometric cells of 168 atoms, with no surface and no hydrogen of their own. A learned potential cooled each from a melt, at 10 K/ps from 1,900 to 700 K, in a swollen box that it then released, which left it less dense, with wider voids. r²SCAN relaxed the cells to zero pressure, though a cube keeps a shear stress of about 1 GPa, and aged them: it put a vacancy (neutral, and +2) or a proton at each O, or a hydride beside each metal atom, relaxed, undid that and relaxed again, and kept any form that was over 0.04 eV lower with no O–O or metal–metal bond. A wider search can still find lower ones. A sputtered or ALD film isn't made so, and its structure may differ.", "known_errors": "Against PySCF's r²SCAN with all electrons in 11 small molecules, the gradients at In, Ga and Zn were on average 10 to 12% too small with the usual potentials, and 2 to 4% with semicore ones, which free the next s and p shells. With either they were about 4% too small at O, and 3% too large at H. In four cells of amorphous InGaZnO₄, semicore potentials raised In's by 10%, Ga's by 9% and Zn's by 4%. No value here is corrected for that. In five defects' cells with the usual potentials, a cutoff of 600 eV or four k-points moved an element's in r²SCAN by under 1% on average. No larger cell was tried, and no second code has repeated a film.", "lab_check": "Against seven measured couplings of Zn, Ga and O in crystalline oxides and hydroxides, r²SCAN's median miss was 20%, which misses our bar of 15%, LAK's 20% and HSE06's 18%. r²SCAN's were 20 to 26% too small at three Ga, 43% at the one Zn, and up to 17% too large at three O. With semicore potentials, which we tried afterwards, its median miss was 18%. We found none at In or H, or in a film.", "series": "Quadrupole couplings: oxygen vacancies in amorphous InGaZnO₄ of low density (4.75 g/cm³)", "cell": {"name": "cell 5, site 150", "atoms_with_no_defect": "In24 Ga24 Zn24 O96", "side_Å": 13.77, "film's_density_g/cm³": 4.75}, "charge": "+2", "metals_about_the_vacant_site_in_the_perfect_film": "In2Ga", "atoms_within_4_Å_of_the_defect_or_described_below,_by_their_numbers_in_this_cell,_xyz_in_Å": "the vacant site: 0.00 0.00 0.00; In 23: -0.42 -1.88 0.94; O 133: 0.68 -0.30 -2.18; O 146: 1.55 -1.53 0.78; In 17: 2.19 -0.30 -0.72; Ga 28: -0.42 1.16 -2.38; O 86: -1.06 -0.60 2.46; O 164: -1.02 2.38 1.34; O 135: 0.33 2.53 -1.44; O 78: -2.18 0.88 -1.98; Ga 34: -1.45 1.18 2.70; O 132: -1.63 -2.82 -0.43; O 157: 2.98 1.43 -0.23; Ga 27: 2.80 2.28 1.35; Zn 62: 2.14 2.97 -1.29; O 95: 2.93 -1.96 -1.68; Zn 51: 2.47 -3.13 -0.18", "nuclei": [{"nucleus": "¹⁷O of atom 86", "is": "the most changed O within 4 Å", "neighbours_(and_how_many_O_each_metal_has)": "Ga at 1.84 Å (4 O), In at 2.09 Å (4 O), In at 2.14 Å (5 O)", "from_the_defect_Å": 2.75, "in_the_perfect_film": "Ga at 1.82 Å (4 O), In at 2.11 Å (5 O), In at 2.11 Å (5 O)", "moved_from_there_Å": 0.17, "in_the_perfect_film_in_r²SCAN": {"C_Q_MHz": 5.26, "η": 0.53}, "C_Q_MHz": {"r²SCAN": 6.16, "LAK": 5.62, "HSE06": 6.42}, "η": {"r²SCAN": 0.33, "LAK": 0.32, "HSE06": 0.34}}, {"nucleus": "¹¹⁵In of atom 23", "is": "the most changed metal within 4 Å", "neighbours": "O at 2.01, 2.05, 2.09 and 2.10 Å; nearest metal In at 3.22 Å", "from_the_defect_Å": 2.15, "in_the_perfect_film": "O at 2.06, 2.11, 2.11, 2.11 and 2.20 Å; nearest metal Zn at 3.11 Å", "moved_from_there_Å": 0.15, "in_the_perfect_film_in_r²SCAN": {"C_Q_MHz": 180, "η": 0.96}, "C_Q_MHz": {"r²SCAN": 235, "LAK": 228, "HSE06": 252}, "η": {"r²SCAN": 0.71, "LAK": 0.72, "HSE06": 0.72}}], "other_atoms_within_4_Å": {"columns": "the atom (and its neighbours), its distance from the defect in Å, C_Q in MHz in the perfect film in r²SCAN, the same here in r²SCAN, LAK and HSE06, and η here in r²SCAN", "rows": ["O 133 (In2Ga, was In2GaZn) 2.31 -3.11 4.12 3.71 4.40 0.69", "O 146 (In2Zn, was In2Zn2) 2.31 -2.57 3.96 3.65 4.11 0.69", "In 17 (4 O, was 5 O) 2.32 287 -304 -300 -323 0.69", "Ga 28 (4 O) 2.68 18.8 13.8 13.9 14.5 0.54", "O 164 (Ga2Zn) 2.92 5.13 -4.83 -4.53 -5.03 0.98", "O 135 (GaZn2) 2.93 4.63 4.32 4.03 4.43 0.62", "O 78 (Ga2Zn) 3.07 5.29 4.58 4.30 4.66 0.73", "Ga 34 (4 O) 3.28 15.0 10.6 10.5 10.8 0.56", "O 132 (In2Zn) 3.28 5.34 5.11 4.77 5.25 0.70", "O 157 (InGaZn) 3.31 4.60 4.67 4.37 4.76 0.81", "Ga 27 (4 O) 3.85 -22.9 -27.0 -27.1 -28.4 0.79", "Zn 62 (4 O) 3.88 -26.1 -25.7 -25.9 -27.3 0.76", "O 95 (In2Zn) 3.91 4.31 4.01 3.85 4.11 0.62", "Zn 51 (4 O) 3.99 25.6 22.5 22.9 23.2 0.64"]}, "run_times": ["r²SCAN ground state, with core levels and field gradients, in VASP, 2 runs (167 to 168 atoms): 539 to 758 s each on 16 vCPUs (AMD EPYC, Intel Xeon).", "LAK ground state, with core levels and field gradients, in VASP (167 atoms): 1,734 s on 16 vCPUs (AMD EPYC).", "HSE06 ground state, with core levels and field gradients, in VASP (167 atoms): 3,997 s on 16 vCPUs (Intel Xeon)."]}